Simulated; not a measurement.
{"formula": "Au13Si2", "space_group": "P-1", "property": "Bader charges", "method": {"name": "r²SCAN, with Bader's analysis of the density", "program": "our DFT code", "known_error": "In our tests on over 100 crystals, our DFT code's and VASP's mean charges of an element differed by 0.01 e in the median, and by about 0.3 e at most, in perchlorates, where our DFT code's match a calculation with all the electrons."}, "notes": ["Sites are numbered by element in the order of the structure's list, and are given only where an element's atoms differ by 0.05 e or more.", "A Bader charge is not an oxidation state: in a salt it's usually smaller, and in an alloy it also counts how the atoms share the space.", "Our own script averages the atoms' charges, and gives any maximum of the density on a bond between two like atoms of a non-metal or metalloid to those atoms.", "Electrons between the atoms, as in an electride, count as an atom's unless the density has a maximum there.", "The values leave out spin–orbit coupling."], "structure": {"cell": {"a": 5.129, "b": 6.487, "c": 8.521, "alpha": 76.5, "beta": 85.61, "gamma": 80}, "sites": [["Au", "1a", 0, 0, 0], ["Au", "2i", 0.0275, 0.596, 0.2699], ["Au", "2i", 0.2425, 0.5926, 0.9456], ["Au", "2i", 0.2599, 0.1009, 0.5682], ["Au", "2i", 0.2559, 0.2022, 0.1952], ["Au", "2i", 0.4221, 0.6067, 0.6276], ["Au", "2i", 0.4832, 0.1918, 0.862], ["Si", "2i", 0.2219, 0.849, 0.3863]], "relaxed_in": "r²SCAN", "starting_structure": "a calculated one from the Alexandria database"}, "values": {"mean_charges_e": {"Au": -0.17, "Si": 1.13}, "charges_of_unlike_sites_e": {"Au1": 0.0, "Au2": -0.17, "Au3": -0.04, "Au4": -0.35, "Au5": -0.17, "Au6": -0.25, "Au7": -0.14}, "mean_basin_volumes_Å3": {"Au": 19.3, "Si": 10.4}}, "ground_state": {"method": "r²SCAN", "program": "our DFT code", "energy_above_hull_meV_per_atom": 62, "magnetic_order": "none"}, "run_times": {"this_property": ["Our DFT code, r²SCAN single point with Bader charges (15 atoms, 360 k-points): 20 s on 16 vCPUs (AMD EPYC)."]}}